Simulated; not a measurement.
{"formula": "BaZr0.2Si0.8(PO4)2", "space_group": "C2/m", "property": "random alloy", "of": {"alloy": "BaZr1-xSix(PO4)2", "x": 0.8}, "method": {"name": "r²SCAN on a special quasirandom cell of 120 atoms, at 0 K and without the entropy of mixing; the gap is HSE06's without spin–orbit coupling, self-consistent on one k-point, plus what a dense mesh adds in the end members, and with degenerate band edges averaged", "program": "The DFT code, and icet 4.0 for the arrangement"}, "notes": ["In our tests two codes' mixing energies differed by up to 1.3 meV per atom, which here would be 0.10 eV in the interaction parameter.", "The cell holds only 2 Zr atoms, so it is a rough stand-in for a random alloy.", "The distances are means over each shared site's 6 nearest atoms.", "Coordinates of k are in the reciprocal axes of the conventional cell."], "caution": "Some of these results are doubtful; see the notes after them.", "values": {"band_gap_eV": 6.31, "band_gap_with_spin_orbit_eV": 6.31, "gap_type": null, "bowing_at_this_x_eV": null, "end_members_gaps_in_this_structure_eV": {"BaZr(PO4)2": 6.17, "BaSi(PO4)2": 7.4}, "mixing_energy_meV_per_atom": 11.7, "interaction_parameter_eV_per_shared_site": 0.875, "formation_energy_eV_per_atom": -2.868, "density_g_per_cm3": 3.93, "volume_Å3_per_atom": 12.97, "volume_above_vegards_law_percent": -0.1, "mean_nearest_neighbour_distances_Å": {"Zr–O": 2.06, "Si–O": 1.77}}, "structure": {"cell": {"a": 8.011, "b": 5.041, "c": 7.733, "beta": 94.51}, "sites": [["Ba", "2a", 0, 0, 0], [{"Zr": 0.2, "Si": 0.8}, "2c", 0, 0, 0.5], ["P", "4i", 0.3664, 0, 0.695], ["O", "4i", 0.2212, 0, 0.5566], ["O", "4i", 0.3182, 0, 0.88], ["O", "8j", 0.0242, 0.2517, 0.3301]], "relaxed_in": "r²SCAN", "starting_structure": "one between the relaxed BaZr(PO4)2 and BaSi(PO4)2, both begun in the structure of BaZr(PO4)2, which is a calculated one from the Materials Project"}, "ground_state": {"method": "r²SCAN", "program": "dft", "energy_above_hull_meV_per_atom": 12}, "notes_on_the_results": {"notes": ["The conduction bottom has only 20% of its weight at zone-boundary point k = (1, 0, 0), unlike an end member's, so the gap counts as neither direct nor indirect. It may be narrower in a larger cell.", "The bowing has no value, since a band edge is unlike the end members'. Taken as they stand, the gaps would give 8.42 eV.", "That figure is of the gap from zone-boundary point k = (0, 0, 0.5) to zone-boundary point k = (1, 0, 0), which is 6.20 eV in BaZr(PO4)2 and 8.02 in BaSi(PO4)2.", "The structure is the supercell's average, in BaZr(PO4)2's symmetry, and the atoms lie up to 0.47 Å from its sites. A learned potential took the relaxation's first steps, and DFT finished it.", "The formation energy is relative to bcc Ba, diamond Si, ω-Zr (lower in r²SCAN than its usual form), black P (measured enthalpies usually start from red P or else from white P, which lies higher) and O₂ molecules."], "on_the_method": {"known_error": "In our tests on 19 crystals other than halides to which it gave over 6 eV, HSE06 missed the measured gap, mostly an edge of absorption, by 0.65 eV on average, and was usually too narrow."}}, "run_times": {"this_property": ["r²SCAN single point, 2 runs (12 atoms): 17 s (48 k-points, spin-polarised) and 25 s (240 k-points) on 4 vCPUs (AMD EPYC).", "r²SCAN relaxation (12 atoms, 48 k-points, 6 steps): 15 s on 4 vCPUs (AMD EPYC).", "r²SCAN single point with band energies (12 atoms, 48 k-points, bands at 106 k-points): 8 s on 16 vCPUs (AMD EPYC).", "r²SCAN single point with band energies, 2 runs (12 atoms, 48 k-points): 11 s (bands at 11 k-points) and 13 s (bands at 32 k-points) on 4 vCPUs (AMD EPYC).", "The learned potential PET-MAD, first guess at the structure, which DFT may not use (12 atoms): 9 s on 4 vCPUs (AMD EPYC).", "r²SCAN single point, 5 runs (12 atoms): from 5 s (80 k-points) to 8 s (256 k-points) on 4 vCPUs (AMD EPYC), summing to 30 s.", "r²SCAN relaxation, 2 runs (12 atoms): 5 s (64 k-points, 5 steps) and 6 s (48 k-points, 7 steps) on 4 vCPUs (AMD EPYC).", "r²SCAN relaxation (120 atoms, 2×2×2 k-mesh, 5 steps): 2.5 min on 16 vCPUs (Intel Xeon).", "r²SCAN single point with band energies, 2 runs: 8 s (12 atoms, 64 k-points, bands at 125 k-points) and 28 s (120 atoms, 1 k-point, bands at 5 k-points) on 16 vCPUs (Intel Xeon).", "r²SCAN single point with band energies, 3 runs (12 atoms): from 3 s (10 k-points, bands at 5 k-points) to 5 s (64 k-points, bands at 20 k-points) on 4 vCPUs (AMD EPYC), summing to 11 s.", "The learned potential PET-MAD, relaxations of the shaken end members, with the choice of their supercell (120 atoms): 82 s on 4 vCPUs (AMD EPYC).", "HSE06 single point with band energies, 4 runs (12 atoms, bands at 5 k-points): from 6 s (30 k-points) to 25 s (10 k-points) on 16 vCPUs, summing to 60 s.", "icet and the learned potential PET-MAD, search for a special quasirandom structure, and its relaxation to start DFT from (120 atoms): 84 s on 4 vCPUs (AMD EPYC).", "r²SCAN+SOC single point with band energies, 2 runs (12 atoms, 10 k-points, bands at 5 k-points): 6 to 7 s each on 4 vCPUs (AMD EPYC).", "HSE06 single point with unfolded bands (120 atoms, 1 k-point, bands at 5 k-points): 33 min on 16 vCPUs (Intel Xeon).", "Together these used 10 vCPU-hours.", "Its runs, timed or not, include those on its pure end members."]}}